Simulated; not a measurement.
{"formula": "Fe5Si2B", "space_group": "I4/mcm", "property": "orbital make-up of the electronic states", "method": {"name": "r²SCAN, with Löwdin's projections of the states", "program": "our DFT code", "known_error": "In our tests on 61 crystals, our DFT code and VASP agreed within 0.05 eV on a centre and 1 point on a share nine times in ten, but another choice of orbitals often changes a share by 10 to 60% of itself, and typically moves a centre by 0.1 eV, or by 0.3 for an early metal's d and 0.7 for a metal's p."}, "notes": ["Our DFT code projects the states on free atoms' orbitals, made orthogonal by Löwdin's method, and our own script averages over energy, so counts and shares are approximate.", "A shell's centre is the mean energy of the middle 80% of its filled states, over all its element's atoms, and its marks are the means around their 10% and 90% points. Its count includes its share of the bonds, so a formally empty shell has one too.", "Energies are from the Fermi level, and states are counted down to −12 eV, or −17 for Si 3p and B 2p. A shell may have gaps between its marks, so its centre is a mean and needn't be a level. Weight in a distant band can pull a mark far out, and the centre too.", "Densities of states are of both spins, and are converged to about 5%, except beside narrow peaks and in dips. Those at the Fermi level are averaged over about 0.1 eV, so beside a steep edge they take in its tail.", "The rest of the states lies in shells that aren't named, such as most elements' outer s, or in no orbital, as between the atoms. Most metals' empty p shells aren't projected on, so their neighbours' counts and shares take in part of that weight.", "The remaining notes are on the crystal's structure and ground state.", "r²SCAN puts the magnetic metals Cr, Fe and Co too low in energy beside many of their compounds, so one that has been made can seem unstable, most of all where that element is among its competing phases.", "r²SCAN can give a metal moments that are too large, or that the real one lacks, and can choose the wrong order."], "values": {"filled_shells": {"Fe 3d": {"electrons_per_atom": 6.9, "centre_eV": -2.74, "lower_mark_eV": -5.2, "upper_mark_eV": -0.8}, "Si 3p": {"electrons_per_atom": 3.1, "centre_eV": -4.66, "lower_mark_eV": -7.7, "upper_mark_eV": -1.7}, "B 2p": {"electrons_per_atom": 2.7, "centre_eV": -4.66, "lower_mark_eV": -8.6, "upper_mark_eV": -1.5}}, "states_at_the_fermi_level_per_eV_per_atom": 0.71, "mean_states_per_eV_per_atom_in_ranges_from_the_fermi_level": {"−1.5 to 0 eV": 0.75, "−0.3 to 0 eV": 0.62, "0 to 0.3 eV": 0.47, "0 to 1.5 eV": 0.57}, "shares_at_the_fermi_level_percent": {"Fe 3d": 87, "Si 3p": 5, "B 2p": 2, "the rest": 6}, "states_at_the_fermi_level_per_eV_per_atom_of_its_element": {"Fe 3d": 0.98, "Si 3p": 0.13, "B 2p": 0.11}}, "structure": {"cell": {"a": 8.72, "c": 4.414}, "sites": [["Fe", "4b", 0, 0.5, 0.25], ["Fe", "16k", 0.0692, 0.2092, 0], ["Si", "8h", 0.1692, 0.6692, 0], ["B", "4a", 0, 0, 0.25]], "relaxed_in": "r²SCAN", "starting_structure": "a calculated one from the Materials Project"}, "ground_state": {"method": "r²SCAN", "program": "our DFT code", "energy_above_hull_meV_per_atom": 46, "magnetic_order": "antiferromagnetic"}, "notes_on_the_results": {"notes": ["Within 1.5 eV of the Fermi level the density of states, per eV and atom and averaged over about 0.1 eV, is highest (1.17) at the lower end of that range. Within 1.5 eV of the Fermi level it is lowest (0.32) at +0.45 eV."]}, "run_times": {"this_property": ["Our DFT code, r²SCAN single point with density of states (32 atoms, 243 k-points, 1,536-point k-mesh for the density of states, spin-polarised): 3.8 min on 16 vCPUs (AMD EPYC)."]}}